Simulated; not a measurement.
{"material": "amorphous SiO₂/largely crystalline HfO₂ with an oxide layer of 75% Dy and 25% Rb", "family": "dipole layers between amorphous silica and largely crystalline hafnia", "design": {"dopant": "Rb", "codopant": "Dy", "share": 75}, "added_cations_1e14_per_cm2": {"Dy": 5.44, "Rb": 1.81}, "method": "Learned potentials made this structure. NEP89 quenched the two films, and PET-MAD relaxed them, and then, with every mass set to 25 u, melted the middle of the stack at 5000 K, held it at 3200 K for 4.5 ps, cooled it to 1400 K in 9 ps and then to 100 K, and relaxed it. r²SCAN in our DFT code at 500 eV (PAW, Γ point, dipole correction) then relaxed it for up to 12 steps, towards 0.12 eV/Å. Atoms tagged 0 stayed where the potentials put them, and those tagged 2 moved as one body. The undoped stacks' and crystalline oxides' values were calculated beforehand in our DFT code, with the same PAW files. A threshold shift is the vacuum step of a blank, which is the same stack with a layer of HfO₂, less this stack's. The learned potential is poor for open 4f shells, so it melted Y in place of Dy, and only the DFT relaxation tells the two apart. There Dy is trivalent, with its 4f electrons held in the core, so their levels are left out of the gap.", "check_against_measurements": "This method missed its check: for six elements, differences between mean shifts were 0.32 V off, where 0.25 was allowed and predicting no change gives 0.44. That supports a large change's direction, and not its size. The other quantities are unchecked. Measured with Dy alone, in other stacks: about −0.25 V from a 1 nm cap, of which an unknown share reached the interface (Van Elshocht et al., Journal of Vacuum Science and Technology B 27, 209, 2009). No measured shift was compared for Rb.", "limits": "There is no silicon channel, gate metal or fixed charge, and the layer was put at the interface by hand. The potentials have no explicit long-range electrostatics. PET-MAD's energies favour large dipoles more than r²SCAN's do, so it probably exaggerates differences between layers. The slab's free faces can set its gap. The melt's height is fixed by an assumed volume for each oxide, which the added thickness mostly repeats.", "note": "This is one small glass. Its step scatters from glass to glass by 0.6 to 1.2 V, depending on the layer, so only the mean of many is a prediction. A state's shares are as our DFT code divides it among the atoms, and another division would give other shares.", "caution": "Some of these results are doubtful; see the notes after them.", "zero_of_the_shifts": "The blank only adds HfO₂ to HfO₂, which should shift nothing, yet its vacuum step lies 0.26 ± 0.05 V from that of the stack with no layer, for an unknown cause. So the zero of these shifts is unsure by about that much, and those from the blank were mostly more negative than the measured ones.", "threshold_shift_of_all_cells_V": {"mean": -0.789, "standard_error": 0.092, "cells": 127, "mean_from_the_stack_with_no_layer": -0.521}, "r2SCAN": {"vacuum_step_hafnia_less_silica_eV": 0.067, "slab_gap_eV": 3.87, "highest_filled_state_shares": {"O": 0.95, "Si": 0.0, "Hf": 0.04, "Dy": 0.01, "Rb": 0.0}, "lowest_empty_state_shares": {"O": 0.68, "Si": 0.24, "Hf": 0.01, "Dy": 0.04, "Rb": 0.02}, "threshold_shift_V": -1.928, "largest_force_left_eV_per_angstrom": 0.095, "dopants": {"Dy": {"effective_coordination_number": 5.05, "oxygen_bond_angstrom": 2.234, "share_of_its_oxygens_on_Si": 0.25, "share_of_its_oxygens_on_Hf": 0.79}, "Rb": {"effective_coordination_number": 5.67, "oxygen_bond_angstrom": 2.933, "share_of_its_oxygens_on_Si": 0.69, "share_of_its_oxygens_on_Hf": 0.31}}, "Si_O_Si_bridges": 44, "oxygens_on_one_Si": 8, "O_O_bonds": 0}, "structure_from_the_learned_potentials": {"cell_angstrom": [10.5, 10.5, 29.0], "elements": "O O O O Si O Si O O O O O Si O O Si Si Si O Si Si O O O Si O Si O O Si O O O Si O O O O O Si Si O O Si O O O O O Si Si O O O O O O Si Si O Si O O O Si Si O O Si O O Si O Hf Hf O O O O O O O O O O O O Hf O O Hf Hf O O O Hf Hf O O Hf O Hf Hf O Hf Hf Hf Hf O O Hf O Hf O O O O O O O O O O Hf O O O O Hf Hf Hf Hf O O O O Hf O Hf O O Hf O O O Dy Dy Rb O O Dy Dy O Dy O O O O O O Dy Rb", "tags": "010011110010000101000110111100010010000011101100100010111111000110101101212112222211122112221222111211121121112222121111211121222112122222212111111111111111111111", "positions_angstrom": [[7.958, 3.794, 7.494], [6.077, 8.577, 9.918], [5.118, 6.359, 5.194], [9.864, 5.05, 5.943], [2.886, 9.757, 9.388], [0.902, 2.9, 9.706], [0.262, 7.592, 11.904], [6.404, 9.999, 12.062], [9.252, 0.925, 7.645], [0.346, 1.408, 5.512], [4.211, 3.702, 11.541], [6.62, 9.999, 7.508], [1.799, 3.466, 8.456], [5.679, 4.941, 7.282], [5.818, 0.955, 5.334], [2.912, 8.233, 12.218], [1.825, 1.175, 6.19], [5.898, 8.578, 11.539], [1.164, 7.209, 6.4], [4.845, 2.131, 5.885], [5.746, 4.946, 5.65], [6.028, 3.587, 9.527], [7.039, 2.034, 12.052], [1.703, 10.051, 6.195], [1.011, 1.328, 10.217], [4.526, 8.049, 12.188], [6.794, 6.066, 10.875], [5.266, 5.791, 10.306], [5.318, 7.782, 7.523], [0.31, 5.913, 6.974], [3.46, 8.271, 5.848], [9.841, 6.708, 12.831], [8.858, 8.914, 8.674], [5.643, 9.071, 8.456], [2.787, 9.169, 10.88], [2.117, 8.838, 8.274], [7.311, 4.863, 5.185], [4.976, 3.59, 5.133], [1.847, 2.175, 7.478], [2.095, 8.552, 6.675], [9.145, 7.39, 9.219], [0.4, 9.182, 12.259], [7.806, 0.528, 9.967], [9.296, 1.217, 6.015], [7.295, 4.918, 11.888], [3.289, 3.977, 9.065], [4.357, 10.012, 8.774], [9.771, 6.56, 8.0], [7.867, 6.457, 9.687], [6.4, 3.652, 7.966], [5.002, 7.804, 5.923], [8.697, 2.614, 5.439], [10.244, 7.486, 10.369], [8.28, 0.032, 5.466], [10.365, 0.307, 9.743], [8.919, 0.262, 12.345], [1.834, 7.035, 11.927], [8.989, 0.006, 8.964], [7.532, 0.606, 11.614], [2.609, 8.62, 13.766], [6.719, 10.214, 5.87], [3.318, 1.574, 5.612], [5.481, 2.404, 7.395], [0.84, 1.339, 11.81], [0.001, 0.203, 12.707], [8.514, 4.124, 5.997], [2.378, 0.774, 9.604], [6.064, 8.851, 5.246], [4.569, 4.26, 10.098], [6.916, 7.364, 11.932], [1.253, 4.799, 7.707], [1.761, 8.438, 15.16], [6.314, 2.43, 22.043], [9.566, 9.358, 19.432], [7.778, 2.428, 23.436], [0.422, 6.553, 18.028], [9.497, 5.203, 15.306], [1.061, 5.93, 22.046], [1.061, 9.435, 22.043], [1.064, 2.434, 22.053], [9.036, 9.444, 21.845], [3.825, 7.684, 23.802], [9.989, 0.815, 20.178], [5.257, 2.839, 15.007], [5.222, 0.73, 20.304], [6.631, 4.176, 23.865], [3.788, 9.445, 21.846], [7.961, 1.823, 19.95], [2.585, 1.583, 19.425], [3.823, 4.182, 23.813], [5.201, 7.679, 22.336], [7.783, 5.927, 23.435], [5.647, 6.153, 17.622], [1.386, 7.683, 23.855], [9.039, 2.431, 21.854], [5.195, 0.681, 22.335], [5.253, 4.68, 15.94], [3.803, 9.476, 18.817], [7.709, 10.411, 19.486], [10.445, 0.683, 22.338], [6.43, 2.268, 18.734], [2.116, 5.371, 17.344], [4.629, 5.795, 19.357], [6.636, 7.678, 23.861], [4.404, 2.423, 19.322], [7.27, 7.461, 17.539], [7.783, 9.432, 23.432], [2.599, 0.268, 17.758], [9.278, 8.83, 17.441], [4.298, 1.428, 17.478], [2.533, 5.93, 23.432], [6.31, 9.43, 22.046], [2.532, 2.432, 23.44], [9.071, 4.182, 23.809], [8.082, 7.648, 19.427], [1.379, 0.68, 23.864], [0.631, 4.024, 17.32], [8.587, 5.698, 17.791], [8.985, 2.813, 18.628], [3.592, 4.194, 18.36], [9.07, 0.68, 23.81], [0.063, 7.726, 20.286], [5.253, 4.138, 20.272], [8.994, 3.755, 16.769], [6.628, 0.681, 23.861], [7.99, 7.388, 15.661], [3.821, 0.683, 23.809], [1.382, 4.184, 23.867], [10.448, 7.683, 22.333], [5.726, 9.478, 19.461], [9.589, 6.065, 19.528], [10.447, 4.18, 22.341], [10.462, 4.396, 20.224], [9.038, 5.933, 21.849], [9.075, 7.684, 23.802], [3.79, 5.928, 21.849], [2.532, 9.435, 23.43], [3.788, 2.435, 21.854], [5.195, 4.177, 22.34], [3.305, 4.941, 15.804], [6.312, 5.926, 22.05], [10.008, 7.033, 16.293], [5.179, 7.644, 20.195], [1.086, 9.618, 18.851], [6.988, 3.855, 16.66], [8.006, 6.188, 13.832], [0.675, 2.546, 19.125], [1.479, 4.153, 13.779], [0.307, 0.682, 14.166], [8.59, 1.834, 16.069], [2.381, 8.42, 20.007], [10.087, 0.165, 16.084], [2.306, 9.563, 16.154], [5.797, 3.487, 12.968], [5.991, 5.358, 14.282], [0.914, 1.295, 17.277], [0.118, 8.612, 15.074], [1.638, 6.907, 15.802], [2.859, 6.567, 18.908], [6.269, 9.167, 17.586], [6.364, 1.721, 16.6], [8.85, 3.463, 10.334]]}, "structure_after_r2SCAN": {"cell_angstrom": [10.5, 10.5, 29.0], "elements": "O O O O Si O Si O O O O O Si O O Si Si Si O Si Si O O O Si O Si O O Si O O O Si O O O O O Si Si O O Si O O O O O Si Si O O O O O O Si Si O Si O O O Si Si O O Si O O Si O Hf Hf O O O O O O O O O O O O Hf O O Hf Hf O O O Hf Hf O O Hf O Hf Hf O Hf Hf Hf Hf O O Hf O Hf O O O O O O O O O O Hf O O O O Hf Hf Hf Hf O O O O Hf O Hf O O Hf O O O Dy Dy Rb O O Dy Dy O Dy O O O O O O Dy Rb", "tags": "010011110010000101000110111100010010000011101100100010111111000110101101212112222211122112221222111211121121112222121111211121222112122222212111111111111111111111", "positions_angstrom": [[7.958, 3.794, 7.494], [6.1, 8.582, 9.906], [5.118, 6.359, 5.194], [9.864, 5.05, 5.943], [2.891, 9.76, 9.393], [0.904, 2.883, 9.693], [0.307, 7.607, 11.885], [6.403, 10.03, 12.036], [9.252, 0.925, 7.645], [0.346, 1.408, 5.512], [4.262, 3.652, 11.534], [6.62, 9.999, 7.508], [1.799, 3.466, 8.456], [5.679, 4.941, 7.282], [5.818, 0.955, 5.334], [2.947, 8.231, 12.211], [1.825, 1.175, 6.19], [5.923, 8.592, 11.53], [1.164, 7.209, 6.4], [4.845, 2.131, 5.885], [5.746, 4.946, 5.65], [6.039, 3.587, 9.522], [7.123, 2.056, 12.068], [1.703, 10.051, 6.195], [1.024, 1.319, 10.217], [4.559, 8.044, 12.167], [6.818, 6.082, 10.892], [5.291, 5.783, 10.318], [5.318, 7.782, 7.523], [0.31, 5.913, 6.974], [3.46, 8.271, 5.848], [9.834, 6.783, 12.796], [8.858, 8.914, 8.674], [5.643, 9.071, 8.456], [2.827, 9.183, 10.88], [2.117, 8.838, 8.274], [7.311, 4.863, 5.185], [4.976, 3.59, 5.133], [1.847, 2.175, 7.478], [2.095, 8.552, 6.675], [9.166, 7.396, 9.228], [0.472, 9.196, 12.243], [7.848, 0.554, 9.97], [9.296, 1.217, 6.015], [7.329, 4.936, 11.892], [3.294, 3.977, 9.068], [4.357, 10.012, 8.774], [9.771, 6.56, 8.0], [7.891, 6.466, 9.698], [6.4, 3.652, 7.966], [5.002, 7.804, 5.923], [8.697, 2.614, 5.439], [10.295, 7.512, 10.342], [8.28, 0.032, 5.466], [10.414, 0.273, 9.709], [8.929, 0.184, 12.341], [1.871, 7.053, 11.896], [9.012, 0.003, 8.969], [7.564, 0.615, 11.615], [2.677, 8.636, 13.756], [6.719, 10.214, 5.87], [3.318, 1.574, 5.612], [5.481, 2.404, 7.395], [0.83, 1.323, 11.806], [0.01, 0.182, 12.71], [8.514, 4.124, 5.997], [2.402, 0.784, 9.612], [6.064, 8.851, 5.246], [4.584, 4.253, 10.103], [6.943, 7.389, 11.925], [1.253, 4.799, 7.707], [1.858, 8.477, 15.171], [6.477, 2.501, 22.005], [9.675, 9.418, 19.421], [7.942, 2.499, 23.398], [0.511, 6.604, 18.037], [9.561, 5.256, 15.311], [1.224, 6.002, 22.008], [1.224, 9.506, 22.005], [1.227, 2.504, 22.015], [9.2, 9.514, 21.808], [3.988, 7.755, 23.764], [10.126, 0.889, 20.128], [5.327, 2.902, 14.994], [5.362, 0.795, 20.273], [6.794, 4.247, 23.827], [3.951, 9.516, 21.809], [8.095, 1.898, 19.932], [2.714, 1.557, 19.444], [3.986, 4.253, 23.775], [5.364, 7.75, 22.299], [7.946, 5.998, 23.397], [5.748, 6.138, 17.67], [1.549, 7.754, 23.817], [9.202, 2.502, 21.816], [5.358, 0.752, 22.297], [5.409, 4.76, 15.933], [3.946, 9.554, 18.781], [7.841, 10.487, 19.435], [10.608, 0.754, 22.3], [6.547, 2.328, 18.713], [2.204, 5.452, 17.426], [4.688, 5.866, 19.42], [6.799, 7.749, 23.823], [4.505, 2.49, 19.352], [7.366, 7.475, 17.561], [7.946, 9.503, 23.394], [2.747, 0.346, 17.745], [9.376, 8.844, 17.435], [4.381, 1.575, 17.443], [2.696, 6.002, 23.394], [6.474, 9.501, 22.009], [2.695, 2.503, 23.402], [9.234, 4.253, 23.771], [8.197, 7.718, 19.438], [1.542, 0.751, 23.826], [0.724, 4.081, 17.294], [8.694, 5.738, 17.806], [9.12, 2.925, 18.657], [3.448, 4.241, 18.646], [9.233, 0.751, 23.772], [0.203, 7.798, 20.253], [5.427, 4.201, 20.234], [9.135, 3.802, 16.777], [6.791, 0.752, 23.823], [8.059, 7.409, 15.677], [3.984, 0.754, 23.771], [1.546, 4.255, 23.829], [10.611, 7.754, 22.295], [5.864, 9.539, 19.446], [9.698, 6.125, 19.542], [10.61, 4.251, 22.303], [10.63, 4.478, 20.197], [9.201, 6.004, 21.811], [9.238, 7.755, 23.764], [3.954, 5.999, 21.811], [2.695, 9.506, 23.392], [3.951, 2.506, 21.817], [5.358, 4.248, 22.302], [3.464, 4.926, 15.985], [6.475, 5.997, 22.012], [10.108, 7.064, 16.302], [5.338, 7.698, 20.166], [1.18, 9.694, 18.76], [7.12, 3.89, 16.604], [8.101, 6.2, 13.877], [0.85, 2.634, 19.113], [2.195, 2.759, 14.679], [0.305, 0.674, 14.172], [8.746, 1.841, 16.15], [2.49, 8.548, 19.984], [10.234, 0.165, 16.168], [2.383, 9.69, 16.081], [5.853, 3.53, 12.958], [6.044, 5.422, 14.239], [1.108, 1.423, 17.195], [0.216, 8.627, 15.072], [1.798, 6.992, 15.881], [2.986, 6.731, 18.884], [6.385, 9.19, 17.582], [6.492, 1.779, 16.599], [8.91, 3.513, 10.395]]}, "notes_on_the_results": {"known_limit": "Where our DFT code holds a lanthanide's 4f shell in the core, it uses pslibrary's PAW files with an added f projector. That projector was set by agreement with VASP, so a repeat in VASP isn't wholly independent. "}, "run_times": ["melt and quench of 2 cells with the learned potential PET-MAD, 64 runs (162 atoms): 2,013 to 7,165 s each on 4 vCPUs (AMD EPYC, Intel Xeon).", "r²SCAN relaxation in our DFT code, 127 runs (162 atoms): 134 to 1,082 s each on 16 vCPUs (AMD EPYC, Intel Xeon).", "HSE06 single point in our DFT code, 4 runs (162 atoms): 441 to 840 s each on 16 vCPUs (AMD EPYC, Intel Xeon)."]}